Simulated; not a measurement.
{"step": "Ru(CH2CHCH2)2(cod)* → Ru(CH2CHCH2)(cod)* + CH2CHCH2*", "covered_by": "H*, 16 in the cell, or 10.1 a nm²", "abbreviations": {"cod": "1,5-cyclooctadiene, C8H12"}, "face": "Ru(0001)", "about": "Part of a network of reactions for the thermal atomic layer deposition of Ru on itself. The slab was cut from the crystal at rev-vdW-DF2's lattice (a = 2.711, c = 4.276 Å), and is 6.4 Å thick, with its lowest 50% of atoms held. In rev-vdW-DF2's tests of this slab with Cl, CO and an adatom, a finer k-mesh than the energies' moved an energy of adsorption by up to 0.01 eV (0.5%), a wider cell (where the site was the same) by 0.01 eV (0.6%), and more held layers by 0.07 eV (3.3%), where the percentages are of those energies' mean size.", "method": "Plane-wave PAW DFT in our DFT code. rev-vdW-DF2 made the structures and vibrations, from starts that learned potentials proposed, and r²SCAN+rVV10, optB88-vdW and RPBE are single points on those structures. optB88-vdW is close kin to rev-vdW-DF2, so their agreement shows little. RPBE has no dispersion, so it binds large fragments too weakly, to the slab and to each other. A star marks what is adsorbed. Energies are electronic, with no zero-point energy unless they say so. PET-MAD ran with D3 dispersion. The slab is Ru100, with its lowest 50 atoms held, in a cell of 1.59 nm² by 27.5 Å, with a dipole correction. Its k-mesh is 2×2 shifted for structures and 3×3 shifted for energies, which are extrapolated from a Gaussian smearing of 0.2 eV. Each energy had a search for lower electronic states. rev-vdW-DF2's also tested for a magnet, and the other methods have spin only where it found one. In a bond or a structure the slab's atoms are marked (s) and the layer's (l), and z is from the slab's highest atom under the layer alone. Atoms count as bonded within 1.22 times the sum of their covalent radii plus 0.1 Å, and hollows of different stacking aren't told apart. Wavenumbers are with the slab held still, so by the reduced mass the stretch of a bond to one of its atoms is too low, by up to about half where that atom is much the lighter. The layer is held still too, so the stretch of a heavy atom's bond to one of its light atoms can be several times too low. The layer's copies are spectators, and whatever the equation names is added to them. Every structure has that same count, which stay whole on the slab but are arranged anew, and its energy is taken against the layer alone, as its own search arranged it, which needn't be the lowest way. What is added can squeeze the spectators into the rest of a small cell, which can cost more than on a wide face at this coverage. Only a metal atom that is added, bare or in a complex, may bond to spectators, and not if one of its ligands is their like. Any other bond to one counts as another species, and so as another step. Whether such a layer would form, or last at a process's temperature, isn't tested here. Each reactant and product is at its lowest found, in a cell of its own with the whole layer. But Ru(CH2CHCH2)2(cod)* was sought by landing the free molecule, so a lower form may lie behind a barrier. A path may pass through such a form, and the values still count from the given one.", "the_layer_alone_in_rev-vdW-DF2": {"copies_by_their_bonds": {"H to 3 Ru": 16}}, "search": "The learned potential PET-MAD began 32 scans, tried tops in 96 further arrangements of the spectators, and refined the lowest. DFT tried 4 of its lowest paths, and a lower one may exist. Moves between sites, of the spectators too, are taken to be faster than the step.", "known_errors": ["Against 15 barriers of small molecules on Ru, Rh, Ir and NiAl, derived from measurements (three are those of functionals that match molecular beams, one of them RPBE), the mean absolute error was 0.41 eV (46% of the mean size) in rev-vdW-DF2, 0.50 (55%) in r²SCAN+rVV10, 0.35 (39%) in optB88-vdW and 0.16 (18%) in RPBE. On average rev-vdW-DF2 put the 7 from the gas 0.56 eV (77%) too low, the 5 splittings on the surface 0.29 eV (31%) too low and the 3 recombinations 0.28 eV (22%) too high. In rev-vdW-DF2, 29 differences between them of over 0.2 eV (0.87 on average) were 58% off, and 86% had the right sign. So rev-vdW-DF2 missed our pass mark (0.2 eV and 25%, with differences under 50% off and 85% right in sign). RPBE met it. Trends between faces are barely tested. No measured case had a halogen, a precursor or a large ligand, or was on Mo or a silicide.", "In all 26 whole reactions that were checked against tabulated enthalpies (of metal halides, carbonyls and RuO₄), all four methods put the way from the gaseous precursor to the film too far uphill, by a mean 1.6 to 1.9 eV a molecule (47% to 57% of the mean size). Their spread doesn't show this error, and how it's shared among the steps is unknown.", "That check is of clean faces. Among spectators only two values were checked, water's binding among O on Ru and CO's barrier to burning among O on Rh (with 0.44 of a layer, against the measured 0.5), and the mean absolute error was 0.18 eV (20% of the mean size) in rev-vdW-DF2, 0.33 (37%) in r²SCAN+rVV10, 0.18 (21%) in optB88-vdW and 0.27 (30%) in RPBE. These are too few for a pass.", "A lower arrangement may exist. A fragment that is no step's reactant has seldom had such a start.", "Of 161 random states and tops on covered faces, a search twice as long from another seed found one lower by over 0.1 eV for 29 (18%), by 1.12 eV at most, and only a higher one for 25. It found one for 1 of the 2 that had none.", "In 14 random cases with no spin in the narrower cells, VASP's r²SCAN+rVV10 gave the saddles' heights over their two ends within 0.008 eV of this program's on average (1.0% of their mean size), and 0.04 eV at worst."], "outcome": "The top is a saddle that was converged on DFT's forces, with a negative curvature along its mode. DFT relaxations from its two sides gave the structures before and after it. Those could stop at 0.05 eV/Å, so either may be a shelf and no true minimum.", "top_above_the_reactants_eV": {"covered": {"rev-vdW-DF2": 0.66, "r²SCAN+rVV10": 0.7, "optB88-vdW": 0.71, "RPBE": 0.63, "range": "0.08 eV, 12% of their mean size (0.05 eV without RPBE)"}}, "top_above_the_free_molecule_eV": {"covered": {"rev-vdW-DF2": -0.59, "r²SCAN+rVV10": -0.93, "optB88-vdW": -0.62, "RPBE": 1.2, "range": "2.13 eV, 255% of their mean size (0.34 eV without RPBE)", "signs": "differ, but only by RPBE's"}}, "rates": {"about": "By transition-state theory, at kT/h over the highest in free energy of the top and the two sides, with no tunnelling, diffusion or count of equivalent paths. Where two fragments meet, a constant is per site, and is to be multiplied by both coverages. The adsorbate's atoms vibrate harmonically on a rigid slab, with imaginary modes and those under 50 cm⁻¹ raised to that, which understates the entropy of what is loosely bound. They leave out the layer's own vibrations and the entropy of its arrangements. The products apart have no energy here, so no rise to them is counted.", "°C": [200, 300, 400], "forward": {"rev-vdW-DF2_zero_point_change_to_the_top_eV": -0.13, "rev-vdW-DF2_prefactor_over_the_top_at_300_°C_per_s": "6.3e+12", "log10_rate_constant_per_s": {"rev-vdW-DF2": [7.0, 8.1, 8.8], "r²SCAN+rVV10": [6.6, 7.7, 8.5], "optB88-vdW": [6.5, 7.6, 8.4], "RPBE": [7.4, 8.3, 9.0], "range": [0.9, 0.7, 0.6], "range_without_RPBE": [0.5, 0.5, 0.4]}}, "from_the_gas": {"about": "Of an ideal gas that is trapped at every collision, and then either leaves or takes this step, on 15 sites a nm². It assumes a free way to where the path begins, which may be a ready hole in the layer, so the real chance may be orders of magnitude lower.", "collisions_per_site_and_s_at_10_Pa": [4700.0, 4300.0, 4000.0], "log10_chance_per_collision_if_the_way_in_is_free": {"rev-vdW-DF2": [0.0, 0.0, 0.0], "r²SCAN+rVV10": [0.0, 0.0, 0.0], "optB88-vdW": [0.0, 0.0, 0.0], "RPBE": [-16.0, -13.9, -12.3], "range": [16.0, 13.9, 12.3], "range_without_RPBE": [0.0, 0.0, 0.0]}}}, "in_rev-vdW-DF2": {"apart": {"Ru(CH2CHCH2)2(cod)*": "C to 1 Ru (×2)"}, "along_the_path": {"before": {"eV_against_the_top_on_the_structures_mesh": -0.41, "parting_Ru1–C10_Å": 2.34, "bonded": "C to 2 Ru (×2); H to 1 Ru; C to 1 Ru"}, "top": {"eV_against_the_top_on_the_structures_mesh": 0.0, "parting_Ru1–C10_Å": 2.58, "bonded": "C to 2 Ru; C to 1 Ru (×2)"}, "after": {"eV_against_the_top_on_the_structures_mesh": -0.54, "parting_Ru1–C10_Å": 3.17, "bonded": "C to 2 Ru; C to 1 Ru (×2); Ru to a spectator's H"}}, "at_the_top": {"bonds_to_the_slab_Å": {"C10–Ru(s)": [2.29, 2.37], "C13–Ru(s)": [2.2], "C15–Ru(s)": [2.24]}, "own_bonds_Å": {"Ru1–C2": 2.17, "Ru1–C5": 2.16, "C2–C5": 1.43, "Ru1–C7": 2.25, "C5–C7": 1.41, "C10–H12": 1.15, "C10–C13": 1.46, "C13–C15": 1.44, "Ru1–C18": 2.19, "Ru1–C20": 2.19, "C18–C20": 1.41, "C20–C22": 1.51, "C22–C25": 1.54, "Ru1–C28": 2.15, "C25–C28": 1.52, "Ru1–C30": 2.14, "C28–C30": 1.43, "C30–C32": 1.51, "C18–C35": 1.52, "C32–C35": 1.54}, "bader_charge_e": -0.09, "bader_charges_e": {"Ru1": 0.69, "C2": -0.1, "C5": -0.09, "C7": -0.13, "C10": -0.31, "C13": -0.1, "C15": -0.2, "C18": -0.15, "C20": -0.09, "C22": 0.06, "C25": 0.05, "C28": -0.08, "C30": -0.1, "C32": 0.05, "C35": 0.05}, "work_function_eV": {"the_layer_alone": 5.28, "with_it": 4.07}, "wavenumbers_cm-1": "75i 27 30 47 52 71 105 126 138 158 170 188 199 228 247 273 300 307 319 345 358 369 381 387 395 443 448 476 497 541 556 576 669 678 714 749 757 772 793 809 812 814 830 852 855 877 895 897 906 910 940 946 956 957 964 974 980 993 1002 1057 1074 1092 1139 1151 1158 1168 1190 1197 1209 1212 1224 1276 1280 1284 1312 1317 1337 1347 1349 1378 1384 1412 1424 1434 1439 1451 1459 1469 1482 2410 2796 2878 2905 2912 2941 2950 2950 2954 2958 2976 2986 2989 3007 3012 3018 3018 3019 3021 3043 3093 3100", "to_the_nearest_spectators_Å": ["H6–H(l) 2.19", "H19–H(l) 2.28", "H11–H(l) 2.34"]}}, "notes": ["The clean face's top is no saddle.", "In RPBE the reactant lies above the free molecule at this structure, so barriers and rates from that state mean little there."], "doubts": ["The barrier to getting through the layer from the gas has no estimate here, and may be what limits this step.", "Some of these results are doubtful; see the notes after them."], "notes_on_the_results": {"doubts": ["On PET-MAD 13 of 112 starts of Ru(CH2CHCH2)2(cod)* on the clean face broke up, so it may split as it lands. Its state is only the lowest that stayed whole."]}, "run_times": ["a search for a fragment's layers with the learned potential PET-MAD (138 atoms): 2,236 s on 16 vCPUs (AMD EPYC).", "anneals by molecular dynamics, and relaxations with a learned potential, and not DFT (116 atoms): 110 s on one shared H100.", "relaxations with a learned potential, and not DFT (116 atoms): 1 s on one shared H100.", "rev-vdW-DF2 relaxation of a slab in our DFT code, 5 runs (116 atoms): 65 to 271 s each on 16 vCPUs (AMD EPYC, Intel Xeon).", "rev-vdW-DF2 single point on a slab in our DFT code, with a search for lower electronic states, 4 runs (116 to 153 atoms): 39 to 958 s each on 16 vCPUs (AMD EPYC).", "a search for a fragment's poses with the learned potential PET-MAD (137 atoms): 1,658 s on 16 vCPUs (Intel Xeon).", "a search for a step's saddles with the learned potential PET-MAD, 2 runs (137 to 153 atoms): 3,021 to 3,759 s each on 16 vCPUs (Intel Xeon).", "a search for a fragment's poses among spectators with the learned potential PET-MAD (153 atoms): 697 s on 16 vCPUs (Intel Xeon).", "rev-vdW-DF2 search for a saddle and its ends in our DFT code, with the learned potential PET-MAD choosing the steps (153 atoms): 8,830 s on 16 vCPUs (AMD EPYC).", "r²SCAN+rVV10 single point on a slab in our DFT code, with a search for lower electronic states, 2 runs (116 to 153 atoms): 326 to 449 s each on 16 vCPUs (AMD EPYC).", "optB88-vdW single point on a slab in our DFT code, with a search for lower electronic states, 2 runs (116 to 153 atoms): 128 to 340 s each on 16 vCPUs (AMD EPYC, Intel Xeon).", "RPBE single point on a slab in our DFT code, with a search for lower electronic states, 2 runs (116 to 153 atoms): 71 to 310 s each on 16 vCPUs (AMD EPYC, Intel Xeon).", "rev-vdW-DF2 force constants of an adsorbate by finite differences in our DFT code, 7 runs (153 atoms): 1,259 to 1,821 s each on 16 vCPUs (AMD EPYC, Intel Xeon)."]}